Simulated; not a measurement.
{"material": "amorphous SiO₂/largely crystalline HfO₂ with an oxide layer of 50% Tc and 50% Y, at 3.6×10¹⁴ cations/cm²", "family": "thinner and thicker dipole layers between amorphous silica and largely crystalline hafnia", "design": {"dopant": "Tc", "codopant": "Y", "share": 50, "cations": 4}, "added_cations_1e14_per_cm2": {"Tc": 1.81, "Y": 1.81}, "method": "Learned potentials made this structure. NEP89 quenched the two films, and PET-MAD relaxed them, and then, with every mass set to 25 u, melted the middle of the stack at 5000 K, held it at 3200 K for 4.5 ps, cooled it to 1400 K in 9 ps and then to 100 K, and relaxed it. r²SCAN at 500 eV (PAW, Γ point, dipole correction) then relaxed it for up to 12 steps, towards 0.12 eV/Å. Atoms tagged 0 stayed where the potentials put them, and those tagged 2 moved as one body. The undoped stacks' and crystalline oxides' values were calculated beforehand in the DFT code, with the same PAW files. A threshold shift is the vacuum step of a blank, which is the same stack with a layer of HfO₂, less this stack's. In trials with Tc alone, at eight cations a cell, no chain of bonds joined the silica to the hafnia in 8 of 11 cells. The shift of such a cell is that of two separate faces with the oxide between them, and not of a bonded gate stack. The blank's layer has as many cations as this one. What HSE06 adds to the blank is taken from a blank with eight. No cell was tested for whether bonds still join the silica to the hafnia.", "check_against_measurements": "At this dose the method failed its check. With La, Al and Y, mean shifts from the blank were 0.165 V off, where predicting no shift gives 0.166, though the three came out in the measured order. From the stack with no layer, which wasn't the check's zero, they were 0.05 V off. The measured values were interpolated or scaled from other doses, and the other elements and quantities are unchecked at this one. No measured shift was compared for Tc. Measured with Y alone, in other stacks: −0.14 V for 0.1 nm of its oxide, and −0.22 V for 0.7 nm (Zheng et al., IEEE Transactions on Electron Devices, 2022).", "limits": "There is no silicon channel, gate metal or fixed charge, and the layer was put at the interface by hand. The potentials have no explicit long-range electrostatics. PET-MAD's energies favour large dipoles more than r²SCAN's do, so it probably exaggerates differences between layers. The slab's free faces can set its gap. The melt's height is fixed by an assumed volume for each oxide, which the added thickness mostly repeats.", "note": "This is one small glass. Its step scatters from glass to glass by 0.6 to 1.2 V, depending on the layer, so only the mean of many is a prediction. A state's shares are as the DFT code divides it among the atoms, and another division would give other shares.", "zero_of_the_shifts": "The blank only adds HfO₂ to HfO₂, which should shift nothing, yet its vacuum step lies 0.21 ± 0.05 V from that of the stack with no layer, for an unknown cause. So the zero of these shifts is unsure by about that much, and those from the blank were mostly more negative than the measured ones.", "threshold_shift_of_all_cells_V": {"mean": -0.266, "standard_error": 0.083, "cells": 114, "mean_from_the_stack_with_no_layer": -0.044}, "r2SCAN": {"vacuum_step_hafnia_less_silica_eV": -1.656, "slab_gap_eV": 0.976, "highest_filled_state_shares": {"O": 0.94, "Si": 0.02, "Hf": 0.01, "Tc": 0.0, "Y": 0.03}, "lowest_empty_state_shares": {"O": 0.46, "Si": 0.0, "Hf": 0.04, "Tc": 0.5, "Y": 0.0}, "threshold_shift_V": -0.238, "largest_force_left_eV_per_angstrom": 1.289, "dopants": {"Tc": {"effective_coordination_number": 4.54, "oxygen_bond_angstrom": 1.789, "share_of_its_oxygens_on_Si": 0.09, "share_of_its_oxygens_on_Hf": 0.73}, "Y": {"effective_coordination_number": 3.28, "oxygen_bond_angstrom": 2.134, "share_of_its_oxygens_on_Si": 0.5, "share_of_its_oxygens_on_Hf": 0.5}}, "Si_O_Si_bridges": 42, "oxygens_on_one_Si": 12, "O_O_bonds": 0}, "structure_from_the_learned_potentials": {"cell_angstrom": [10.5, 10.5, 29.0], "elements": "O O O Si O Si O Si O O O Si Si O Si O Si O O Si O O O Si Si O O O Si Si O Si O Si O Si O Si O Si O O Si O Si O O O O Si O O O O O O O O O O Si O Si O Si O O O O O Si O O O O O Hf O Hf Hf Hf Hf O O O O Hf O O Hf O O Hf O O Hf O O Hf O O O Hf O O O O Hf O Hf Hf O O O Hf O Hf O Hf O Hf O O Hf O O O O O O O O O O Hf Hf O Hf O Hf O O Hf O Tc O O O Y Y O O O O O O Tc O", "tags": "00010110010111000001011011011100011010101001101101001010110000110101000111112111221121212222221222112111212122122211121211122221211211212212211211111111111111", "positions_angstrom": [[5.747, 2.725, 7.764], [1.735, 3.892, 5.795], [0.318, 4.396, 7.942], [6.33, 2.949, 9.238], [6.294, 5.914, 7.624], [7.162, 4.075, 13.421], [1.687, 4.158, 10.112], [0.259, 4.372, 6.314], [9.318, 0.576, 5.533], [8.769, 3.984, 12.842], [5.131, 6.697, 5.528], [10.054, 7.668, 15.724], [0.525, 5.05, 9.422], [1.672, 2.294, 12.049], [8.843, 1.992, 6.194], [10.344, 5.91, 5.911], [7.461, 5.685, 8.726], [9.013, 8.357, 6.173], [1.593, 8.544, 7.897], [5.989, 7.298, 10.849], [6.5, 4.325, 5.573], [5.416, 8.633, 10.09], [8.965, 6.466, 15.695], [5.953, 2.95, 6.175], [1.332, 8.177, 9.466], [4.789, 6.178, 10.868], [3.918, 0.04, 8.76], [9.74, 4.992, 10.457], [9.774, 5.138, 12.096], [4.12, 8.917, 9.158], [9.634, 3.344, 5.704], [9.035, 6.769, 6.375], [1.346, 0.962, 8.566], [1.907, 3.821, 11.696], [5.903, 0.236, 12.076], [6.416, 5.857, 5.994], [0.238, 8.971, 10.395], [2.049, 9.017, 6.415], [6.735, 1.474, 9.766], [10.226, 0.905, 8.597], [7.194, 6.599, 10.01], [4.352, 7.884, 7.867], [3.193, 3.701, 6.523], [0.986, 6.605, 9.418], [4.818, 4.622, 11.318], [0.735, 9.336, 5.557], [2.814, 8.502, 10.068], [6.089, 4.404, 12.296], [9.304, 1.963, 7.762], [7.106, 0.594, 11.112], [8.743, 6.346, 7.948], [9.842, 10.011, 7.87], [0.793, 4.732, 12.52], [4.4, 3.028, 5.61], [6.531, 7.561, 12.333], [3.531, 5.275, 7.004], [5.114, 3.613, 10.088], [3.429, 4.278, 12.054], [7.236, 1.981, 5.858], [2.794, 10.474, 6.522], [9.833, 9.723, 6.27], [7.792, 6.409, 5.42], [9.745, 10.126, 11.042], [8.075, 1.636, 11.878], [3.943, 6.858, 6.63], [9.912, 0.972, 10.14], [7.516, 4.09, 9.043], [9.282, 8.653, 14.689], [2.828, 7.73, 5.817], [3.059, 2.506, 7.645], [2.815, 0.906, 7.875], [8.145, 9.796, 10.877], [4.355, 2.861, 17.832], [3.758, 0.859, 14.16], [6.08, 0.038, 16.515], [2.896, 9.048, 15.606], [0.486, 5.63, 23.15], [3.602, 0.017, 18.499], [9.825, 1.907, 16.395], [7.928, 9.636, 16.236], [2.237, 8.294, 22.045], [7.485, 5.631, 23.15], [9.969, 8.573, 17.099], [6.001, 0.533, 19.339], [7.486, 6.883, 21.566], [0.592, 10.35, 19.043], [9.235, 8.294, 22.048], [5.678, 3.01, 19.912], [7.484, 4.159, 21.762], [5.732, 3.043, 22.052], [0.484, 9.409, 21.762], [9.234, 4.483, 23.577], [7.487, 0.378, 23.156], [7.483, 1.632, 21.574], [9.237, 6.534, 12.645], [0.485, 0.377, 23.156], [5.74, 9.731, 23.577], [2.235, 4.481, 23.579], [0.536, 1.756, 19.425], [2.31, 2.545, 19.935], [7.488, 9.412, 21.759], [5.571, 8.162, 19.843], [7.48, 7.182, 19.338], [8.467, 0.737, 15.052], [5.73, 1.675, 23.528], [8.274, 5.857, 18.198], [2.233, 6.923, 23.517], [0.479, 8.456, 18.963], [5.735, 6.926, 23.52], [3.984, 5.63, 23.148], [7.836, 4.95, 16.503], [3.982, 4.157, 21.76], [9.233, 9.729, 23.58], [9.237, 1.673, 23.528], [9.111, 1.781, 13.466], [5.639, 5.176, 16.775], [5.324, 9.582, 18.066], [2.232, 1.671, 23.53], [7.78, 7.31, 13.831], [5.732, 4.485, 23.574], [4.084, 1.603, 19.472], [6.797, 8.806, 14.801], [1.689, 7.162, 17.739], [2.233, 3.04, 22.055], [0.485, 6.882, 21.564], [3.985, 6.883, 21.564], [2.238, 9.728, 23.575], [8.553, 0.934, 17.744], [9.238, 6.924, 23.522], [9.248, 2.635, 19.905], [2.278, 8.091, 19.951], [0.485, 1.63, 21.573], [3.545, 6.305, 15.484], [7.192, 8.521, 17.838], [9.233, 3.042, 22.054], [3.876, 6.959, 19.431], [3.982, 1.632, 21.573], [5.738, 8.294, 22.046], [3.585, 5.131, 18.63], [3.987, 0.378, 23.155], [3.99, 9.41, 21.761], [9.227, 8.091, 19.884], [7.469, 1.945, 19.19], [0.485, 4.157, 21.762], [5.232, 4.356, 18.249], [4.157, 7.858, 17.613], [0.719, 2.411, 17.612], [10.178, 0.089, 12.55], [1.862, 0.753, 13.423], [5.764, 0.579, 14.193], [7.121, 5.358, 14.454], [7.017, 2.635, 14.102], [5.84, 5.639, 19.439], [9.061, 3.581, 15.904], [7.037, 3.467, 17.887], [0.347, 1.727, 14.657], [2.674, 7.501, 16.25], [1.039, 7.222, 15.296]]}, "structure_after_r2SCAN": {"cell_angstrom": [10.5, 10.5, 29.0], "elements": "O O O Si O Si O Si O O O Si Si O Si O Si O O Si O O O Si Si O O O Si Si O Si O Si O Si O Si O Si O O Si O Si O O O O Si O O O O O O O O O O Si O Si O Si O O O O O Si O O O O O Hf O Hf Hf Hf Hf O O O O Hf O O Hf O O Hf O O Hf O O Hf O O O Hf O O O O Hf O Hf Hf O O O Hf O Hf O Hf O Hf O O Hf O O O O O O O O O O Hf Hf O Hf O Hf O O Hf O Tc O O O Y Y O O O O O O Tc O", "tags": "00010110010111000001011011011100011010101001101101001010110000110101000111112111221121212222221222112111212122122211121211122221211211212212211211111111111111", "positions_angstrom": [[5.747, 2.725, 7.764], [1.735, 3.892, 5.795], [0.318, 4.396, 7.942], [6.357, 2.955, 9.251], [6.294, 5.914, 7.624], [7.305, 4.233, 13.457], [1.689, 4.017, 10.151], [0.259, 4.372, 6.314], [9.318, 0.576, 5.533], [8.858, 4.039, 12.745], [5.131, 6.697, 5.528], [10.422, 7.945, 15.515], [0.59, 4.98, 9.419], [1.272, 2.387, 12.33], [8.843, 1.992, 6.194], [10.344, 5.91, 5.911], [7.461, 5.685, 8.726], [9.013, 8.357, 6.173], [1.593, 8.544, 7.897], [5.96, 7.282, 10.866], [6.5, 4.325, 5.573], [5.382, 8.612, 10.114], [9.552, 6.594, 15.541], [5.953, 2.95, 6.175], [1.359, 8.102, 9.435], [4.784, 6.142, 10.987], [3.918, 0.04, 8.76], [9.779, 4.963, 10.413], [9.835, 5.234, 12.03], [4.118, 8.917, 9.146], [9.634, 3.344, 5.704], [9.035, 6.769, 6.375], [1.346, 0.962, 8.566], [1.867, 3.833, 11.772], [5.856, 0.392, 12.123], [6.416, 5.857, 5.994], [0.166, 8.846, 10.279], [2.049, 9.017, 6.415], [6.936, 1.605, 9.935], [10.226, 0.905, 8.597], [7.156, 6.583, 10.015], [4.352, 7.884, 7.867], [3.193, 3.701, 6.523], [1.121, 6.514, 9.409], [4.851, 4.568, 11.384], [0.735, 9.336, 5.557], [2.809, 8.5, 10.063], [6.149, 4.408, 12.348], [9.304, 1.963, 7.762], [7.158, 0.693, 11.286], [8.743, 6.346, 7.948], [9.842, 10.011, 7.87], [0.877, 4.961, 12.498], [4.4, 3.028, 5.61], [6.568, 7.639, 12.305], [3.531, 5.275, 7.004], [5.147, 3.597, 10.128], [3.458, 4.102, 12.081], [7.236, 1.981, 5.858], [2.794, 10.474, 6.522], [9.833, 9.723, 6.27], [7.792, 6.409, 5.42], [9.781, 10.025, 10.977], [8.073, 1.54, 12.332], [3.943, 6.858, 6.63], [9.916, 0.927, 10.149], [7.516, 4.09, 9.043], [9.528, 8.831, 14.5], [2.828, 7.73, 5.817], [3.059, 2.506, 7.645], [2.815, 0.906, 7.875], [8.157, 9.846, 11.038], [4.762, 3.055, 17.628], [4.085, 1.407, 14.294], [6.449, 0.302, 16.394], [3.657, 9.057, 15.176], [0.856, 5.824, 22.993], [3.967, 0.238, 18.328], [10.125, 2.12, 16.252], [8.289, 9.873, 16.052], [2.607, 8.489, 21.888], [7.855, 5.825, 22.993], [10.28, 8.82, 16.909], [6.36, 0.763, 19.193], [7.856, 7.077, 21.409], [0.966, 10.57, 18.865], [9.605, 8.488, 21.891], [6.023, 3.241, 19.732], [7.853, 4.353, 21.605], [6.102, 3.237, 21.895], [0.854, 9.603, 21.605], [9.604, 4.677, 23.42], [7.856, 0.572, 22.999], [7.853, 1.826, 21.417], [9.355, 6.68, 12.469], [0.855, 0.572, 22.999], [6.11, 9.925, 23.42], [2.605, 4.675, 23.422], [0.888, 1.98, 19.262], [2.676, 2.747, 19.77], [7.858, 9.606, 21.602], [5.926, 8.377, 19.689], [7.868, 7.406, 19.161], [8.823, 1.005, 14.833], [6.1, 1.869, 23.371], [8.648, 6.097, 18.018], [2.603, 7.117, 23.36], [0.826, 8.681, 18.779], [6.105, 7.12, 23.363], [4.354, 5.825, 22.991], [8.28, 5.173, 16.298], [4.352, 4.352, 21.603], [9.603, 9.924, 23.423], [9.607, 1.867, 23.371], [9.818, 1.74, 13.152], [6.032, 5.369, 16.617], [5.711, 9.82, 17.913], [2.602, 1.865, 23.374], [7.967, 7.534, 13.658], [6.102, 4.679, 23.417], [4.434, 1.817, 19.306], [7.069, 8.907, 14.82], [1.965, 7.44, 17.458], [2.603, 3.234, 21.898], [0.855, 7.076, 21.408], [4.355, 7.077, 21.408], [2.608, 9.923, 23.418], [8.86, 1.169, 17.609], [9.607, 7.118, 23.365], [9.603, 2.854, 19.769], [2.646, 8.214, 19.75], [0.855, 1.825, 21.416], [3.654, 6.298, 15.464], [7.564, 8.77, 17.708], [9.603, 3.237, 21.897], [4.314, 7.141, 19.318], [4.352, 1.826, 21.416], [6.108, 8.489, 21.889], [3.982, 5.277, 18.518], [4.357, 0.572, 22.998], [4.36, 9.605, 21.604], [9.609, 8.307, 19.727], [7.837, 2.168, 19.067], [0.855, 4.352, 21.606], [5.6, 4.556, 18.073], [4.465, 8.062, 17.446], [1.024, 2.663, 17.469], [10.408, -0.075, 12.428], [2.448, 0.79, 13.51], [6.132, 1.036, 14.23], [7.46, 5.634, 14.34], [6.979, 3.113, 14.48], [6.222, 5.877, 19.246], [9.479, 3.816, 15.674], [7.43, 3.747, 17.78], [0.765, 1.508, 14.726], [3.064, 7.732, 16.058], [1.465, 7.886, 15.009]]}, "run_times": ["melt and quench of 2 cells with the learned potential PET-MAD, 64 runs (158 atoms): 2,080 to 5,128 s each on 4 vCPUs (AMD EPYC, Intel Xeon).", "r²SCAN relaxation, 128 runs (158 atoms): 125 to 677 s each on 16 vCPUs (AMD EPYC, Intel Xeon).", "HSE06 single point, 3 runs (158 atoms): 720 to 1,061 s each on 16 vCPUs (AMD EPYC)."]}